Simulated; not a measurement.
{"series": "The residual resistivity of TaC (rock salt) with F on sites of C", "what_changes": "their number", "about": "These values are gathered from the members' own records, and the series may have further members that aren't given here. A pair of members is compared in the methods that have both. The methods disagree on it if two put it in opposite orders, each by more than any stated margin, and it's otherwise too close to tell if one is within that margin. Signs are counted likewise. A percentage is null where the mean size is within the margin. Agreement between methods doesn't show that they're right.", "quantities": [{"quantity": "the residual resistivity, in µΩ·cm", "methods_and_checks": ["The Kubo–Greenwood formula on plane-wave DFT in VASP, with our own extrapolation from an added scattering rate η to none, in three random supercells of about 200 sites, with their atoms at rest after relaxations by a learned potential and then PBEsol. The cells' scatter leaves a value unsure by several per cent or more, in all the methods alike, so close members' order is unsure. We didn't calculate whether a crystal would hold so much disorder. We compared about 680 of our results with about 3 defects for each 100 sites, in PBEsol, with the dilute limit by another method and program, which they needn't match exactly. In hosts with ample carriers, about 530 defects with no spin gave a median of 0.99 times that limit, with four fifths between 0.78 and 1.22 times, and all between 0.3 and 2.5. Another 70 weak scatterers, whose limit is under 5 µΩ·cm, gave 0.8 to 2.3 times, and 34 that were run with spin 0.2 to 1.9. In semimetals and other hosts with few carriers, 46 gave 0.1 to 3.3 times. That leaves out the cases that we call unresolved and ten whose guests lay in another place, and no larger amount was compared. The functionals share these errors, so their spread is no bound on them. This method narrowly passed its lab check on crystals. r²SCAN (or PBEsol, for three with moments) was off by a factor of 1.32 on average, where our limit for passing is 1.35, against the measured residual resistivities of 21 crystals with 2 to 26% of vacancies or solutes. It gave 0.6 to 1.3 times the measured value, but 3.5 times for one nitride whose perfect crystal is unstable. It put in the right order all ten pairs that differ only in amount, and whose measured values differ by over 20%. None had interstitials or exchanged atoms, and none was of NiAl, TiN, Ru, Mo, Rh or Ir."], "members": [{"member": "2.9 for each 100 of all its sites, which is 6% of its C sites", "r²SCAN": 51.4, "PBEsol": 52.2, "LDA": 52.0}, {"member": "12.0 for each 100 of all its sites, which is 24% of its C sites", "note": "In the relaxation up to 11% of a cell's atoms on sites moved by over 0.6 Å, so the lattice has partly rebuilt itself, and the name says only how it began.", "r²SCAN": 150.0, "PBEsol": 150.0, "LDA": 149.0}], "agreement": {"margin": 2.0, "all methods": {"on_each_member's_sign": {"agree": 2, "disagree": 0}, "on_each_pair's_order": {"agree": 1, "disagree": 0}}, "PBEsol against r²SCAN": {"on_each_member's_sign": {"agree": 2, "disagree": 0}, "on_each_pair's_order": {"agree": 1, "disagree": 0}, "mean_difference": 0.4, "mean_absolute_difference_as_percent_of_the_mean_size": 0.4, "mean_absolute_difference_in_changes_between_members_as_percent_of_their_mean_size": 0.8}, "LDA against r²SCAN": {"on_each_member's_sign": {"agree": 2, "disagree": 0}, "on_each_pair's_order": {"agree": 1, "disagree": 0}, "mean_difference": -0.2, "mean_absolute_difference_as_percent_of_the_mean_size": 0.8, "mean_absolute_difference_in_changes_between_members_as_percent_of_their_mean_size": 1.6}}}]}